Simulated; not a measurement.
{"formula": "TaON", "space_group": "P2_1/c", "property": "effective masses", "method": {"name": "r²SCAN without spin–orbit coupling or phonons, as the bare bands' conductivity masses, averaged over each edge's carriers at 300 K", "program": "Our DFT code and BoltzTraP2 26.3.1", "known_error": "In our tests against HSE06 with spin–orbit coupling, r²SCAN's mean masses were 8% off for the electrons of 12 semiconductors and 13% off for the holes of nine, which were mostly too light."}, "notes": ["A carrier's mass is the harmonic mean over directions.", "The distance to the next band is the least at one k-point, among the states within 0.1 eV of the edge.", "Coordinates of k are in the reciprocal axes of the conventional cell.", "The remaining notes are on the crystal's structure and ground state.", "The gap in r²SCAN is typically 20 to 30% too narrow, by our tests."], "caution": "The crystal's structure or ground state is in some doubt; see the notes after the results.", "structure": {"cell": {"a": 4.971, "b": 5.035, "c": 5.186, "beta": 99.63}, "sites": [["Ta", "4e", 0.2069, 0.0453, 0.2839], ["O", "4e", 0.4378, 0.1742, 0.653], ["N", "4e", 0.0558, 0.744, 0.5211]], "relaxed_in": "r²SCAN", "starting_structure": "a measured one from the Crystallography Open Database"}, "values": {"electron_mass_mₑ": 0.98, "electron_masses_by_direction_mₑ": {"at 5° from the normal to the ab plane": 0.78, "along b": 1.1, "at 5° from a": 1.1}, "electron_density_of_states_mass_mₑ": 0.94, "effective_density_of_conduction_states_at_300_K_per_cm3": 2.3e+19, "conduction_bottom_at": "zone-boundary point k = (0.5, 0, 0)", "distance_to_the_next_conduction_band_eV": 0.45, "hole_mass_mₑ": 1.5, "hole_masses_by_direction_mₑ": {"at 7° from the normal to the ab plane": 0.81, "at 7° from a": 1.8, "along b": 3.9}, "hole_density_of_states_mass_mₑ": 3.6, "effective_density_of_valence_states_at_300_K_per_cm3": 1.7e+20, "valence_top_at": "near k = (0, 0.29, 0)", "distance_to_the_next_valence_band_eV": 0.0}, "ground_state": {"method": "r²SCAN", "program": "our DFT code", "energy_above_hull_meV_per_atom": 0, "magnetic_order": "none"}, "notes_on_the_results": {"notes": ["The remaining notes are on the crystal's structure and ground state.", "Only estimates put some other structures of this formula higher, so one may still be lower. They rest partly on a stored DFT result in ABINIT's r²SCAN, shifted by a fit to the scale of our DFT code's r²SCAN, and partly on a structure that a learned potential relaxed, and DFT didn't."]}, "run_times": {"this_property": ["Our DFT code, r²SCAN single point with band energies, 2 runs (12 atoms, 80 k-points): 4 s (bands at 1 k-point) and 19 s (bands at 125 k-points) on 4 vCPUs.", "Our DFT code, r²SCAN single point with band energies, 4 runs (12 atoms, 80 k-points): from 8 s to 13 s (both of those: bands at 320 k-points) on 16 vCPUs, summing to 40 s.", "BoltzTraP2, band interpolation and Boltzmann transport (12 atoms, 4 bands, 640 irreducible k-points): 11 s on 4 vCPUs (AMD EPYC).", "Together these used 13 vCPU-minutes."]}}